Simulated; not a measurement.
{"formula": "PdCrF6", "space_group": "R-3", "property": "band gap and magnetic moments under pressure", "method": {"name": "r²SCAN+U (U = 1 eV on Cr), from cells of slightly less and more volume with the shape and atoms relaxed, at 0 K", "program": "dft", "known_error": "In our tests of r²SCAN on nine mostly stiff crystals without moments, the gap's dE/d ln V was on average 1.0 eV from the measured one and its dE/dP 7 meV per GPa, though a soft crystal's error per GPa can be many times that, and those tests say nothing of a magnet's slopes."}, "notes": ["The remaining notes are on the crystal's structure and ground state.", "r²SCAN+U can choose the wrong magnetic order, or give one to a crystal that really has none."], "caution": "Some of these results are doubtful; see the notes after them.", "values": {"gap_slope_with_pressure_meV_per_GPa": -1.4, "gap_slope_with_log_volume_eV": 0.07, "least_direct_gap_slope_with_log_volume_eV": -0.08, "log_moment_slope_with_log_volume": 0.02, "hydrostatic_bulk_modulus_GPa": 48.0}, "structure": {"cell": {"a": 4.924, "c": 13.676}, "sites": [["Pd", "3a", 0, 0, 0], ["Cr", "3b", 0, 0, 0.5], ["F", "18f", 0.0211, 0.348, 0.0863]], "relaxed_in": "r²SCAN+U (U = 1 eV on Cr)", "starting_structure": "a calculated one from the Open Quantum Materials Database"}, "ground_state": {"method": "r²SCAN+U", "program": "dft", "energy_above_hull_meV_per_atom": 42, "band_gap_eV": 0.77, "magnetic_order": "antiferromagnetic"}, "notes_on_the_results": {"notes": ["With 2% less and more volume (steps of 0.02 in ln V), and the shape and atoms relaxed, in the same magnetic order, the pressure changes by +1.04 and −0.88 GPa, which is a bulk modulus of 48.0 GPa. Each 1% of volume changes a by 0.48% and c by 0.04%.", "The r²SCAN+U gap changes by −2 meV when squeezed and by +1 meV when stretched, so dE/d ln V is 0.07 eV and dE/dP is −1.4 meV per GPa.", "The least direct gap changes by +2 meV when squeezed and by −2 meV when stretched, so its dE/d ln V is −0.08 eV and its dE/dP is 1.7 meV per GPa.", "The integral of the spin density's size, which is 0.48 μB per atom, changes by −0.05% when squeezed and by +0.04% when stretched, so d ln m/d ln V is 0.02.", "A slope of under 1 eV in the volume is within the method's error, so even its sign is unsure.", "The remaining notes are on the crystal's structure and ground state.", "In its magnetic order, a distortion strains the crystal by up to 2.7% and shifts atoms by up to 0.07 Å, which is averaged out in the structure that is given.", "The crystal has moments on Pd, which has no U, and in our tests on such compounds the gap in r²SCAN+U was typically a third of HSE06's."]}, "run_times": {"this_property": ["r²SCAN+U relaxation in a fixed cell, 11 runs (16 atoms, 200 k-points, spin-polarised): from 20 s to 57 s (both of those: 5 steps) on 16 vCPUs, summing to 6.4 min.", "r²SCAN+U single point with band energies, 3 runs (16 atoms, 200 k-points, bands at 76 k-points, spin-polarised): 24 to 26 s each on 16 vCPUs (Intel Xeon), summing to 74 s.", "Together these used 2.0 vCPU-hours."]}}